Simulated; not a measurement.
{"material": "amorphous As₂₆Te₇₄", "family": "selector and phase-change alloys", "design": {"base": "Te", "second": "As", "second_percent": 26, "third": null, "third_percent": 0, "fourth": null, "fourth_percent": 0}, "nominal_atomic_percent": {"As": 26.0, "Te": 74.0}, "method": "One cell of this glass. A learned potential (a NEP) made a melt of about 100 atoms at 1400 K. The DFT code then cooled it on r²SCAN+rVV10's own forces, from 1200 to 300 K at 14 K/ps under 0.3 GPa, at Γ, with large-core PAW datasets, a cutoff of 300 eV, a smearing of 0.15 eV, steps of 12 fs and a loose convergence of the electrons. It then relaxed the atoms and the volume at 0 K, with its usual datasets. One cell's values scatter about the glass's. The load was chosen to bring six trial glasses near their measured densities when a learned potential cooled them. So fast a quench leaves more disorder than a real glass has, and the composition may really crystallise or unmix. The DFT code calculated the cells in r²SCAN+rVV10 at Γ, without spin. A cell counts as relaxed if no force is over 0.15 eV/Å. A learned potential proposes how the ions follow a strain or a field, and directions in which it slides are pinned. That can leave one cell's modulus a fifth too high. The moduli are Voigt's averages, an upper bound. Neighbours are counted within 0.4 Å of the sum of their covalent radii but not across four-membered rings, and their means are over the atoms. The mean bond length averages each kind of bond's median. The formation energy is from the elements' crystals, in the same build and at the same cutoff but on their own k-meshes, with no correction. The electrons' responses are plain r²SCAN's. ε∞ and the Born charges are by perturbation theory, on a shifted 2×2×2 mesh. The spectrum is the DFT code's, of independent electrons on a 2×2×2 mesh, with the empty bands raised by HSE06's shift. Tauc's line is fitted where α is 100,000 to 400,000 per cm. The index is at 1550 nm, from that spectrum alone. The index leaves out the defects' absorption, below the Tauc gap or under 0.25 eV in r²SCAN. From that cut up to the foot of the range of Tauc's fit, or to 0.2 eV above the cut if that is higher, ε₂ is capped by a curve of Tauc's form, (1 − cut/E)², which is scaled to meet the spectrum there, so that ε₂ falls to zero with no step. That shape is a choice. The cut, and the share of ε₂ that the cap keeps, are the whole glass's. A nearly gapless cell's index can be a fifth from the others'. The gap between a cell's HSE06 levels is left out where its gap at Γ in r²SCAN+rVV10 is under 0.25 eV, as such a cell may have a lower state with spin.", "check_against_measurements": "None of these values has been checked against measurements.", "atoms_in_the_cell": {"As": 26, "Te": 74}, "density_g_per_cm3": 5.494, "youngs_modulus_gpa": null, "mean_coordination": 2.36, "mean_bond_length_angstrom": 2.703, "formation_energy_ev_per_atom": 0.115, "refractive_index": 4.389, "tauc_gap_ev": 0.756, "bulk_modulus_gpa": null, "shear_modulus_gpa": null, "hse06_gap_between_levels_at_gamma_ev": null, "failures": ["It gave no response to a field. Its gap in r²SCAN is under 0.25 eV, at Γ or on a 2×2×2 mesh, which is too narrow for a response to a field."], "structure_relaxed_by_dft": {"cubic_cell_side_angstrom": 15.099, "positions_angstrom": {"As": [[10.866, 3.606, 7.242], [9.157, 10.44, 3.955], [5.968, 8.942, 8.857], [14.85, 5.055, 12.114], [3.647, 8.218, 9.345], [5.875, 1.859, 0.794], [7.717, 0.358, 1.564], [5.342, 10.718, 13.805], [3.324, 13.76, 12.332], [0.19, 2.762, 11.146], [12.744, 8.036, 0.559], [0.565, 12.141, 1.534], [1.749, 4.497, 7.366], [5.354, 4.741, 4.346], [10.706, 2.83, 3.379], [5.154, 4.054, 8.346], [11.535, 8.5, 11.164], [13.743, 0.439, 8.416], [6.819, 7.064, 14.731], [5.961, 5.006, 13.558], [14.019, 8.918, 11.199], [2.34, 2.805, 5.595], [4.682, 12.478, 7.594], [7.113, 13.076, 7.967], [0.278, 0.41, 6.559], [11.378, 9.168, 8.767]], "Te": [[8.043, 0.276, 4.547], [14.477, 8.945, 13.87], [9.023, 3.47, 5.329], [8.276, 8.236, 12.947], [4.338, 13.346, 5.131], [7.869, 13.374, 15.085], [10.499, 13.272, 12.111], [11.388, 12.224, 1.642], [3.847, 5.994, 6.972], [4.024, 0.849, 2.376], [9.923, 11.322, 8.653], [2.915, 4.313, 3.548], [12.445, 4.706, 3.886], [1.616, 13.24, 10.317], [14.588, 7.164, 2.426], [2.277, 10.596, 2.854], [10.42, 10.28, 15.015], [4.662, 10.296, 10.639], [14.703, 13.205, 5.479], [11.017, 6.256, 7.617], [1.896, 8.196, 1.555], [14.45, 2.071, 4.753], [9.778, 1.287, 0.223], [12.331, 11.242, 12.84], [9.788, 5.36, 0.659], [4.776, 2.098, 6.505], [13.906, 3.072, 8.917], [13.595, 10.94, 2.692], [7.34, 5.4, 7.67], [6.944, 12.821, 4.428], [3.744, 13.831, 0.618], [6.905, 3.806, 2.247], [11.163, 12.027, 6.242], [15.063, 6.091, 6.244], [11.232, 0.231, 7.586], [2.073, 5.88, 12.968], [1.679, 0.095, 13.827], [4.203, 1.915, 12.058], [0.683, 14.252, 3.05], [13.875, 9.814, 8.171], [11.163, 5.975, 10.436], [8.28, 1.607, 12.932], [13.136, 14.9, 11.875], [10.519, 6.723, 2.96], [12.036, 5.944, 14.191], [13.965, 12.484, 8.823], [6.768, 13.561, 10.541], [12.553, 2.184, 13.337], [8.587, 8.972, 1.868], [7.4, 7.048, 10.283], [4.509, 8.376, 14.561], [5.692, 6.97, 2.987], [0.012, 6.739, 10.141], [5.873, 11.767, 1.168], [15.061, 4.145, 1.102], [9.111, 3.293, 9.212], [8.252, 11.478, 11.655], [14.567, 13.319, 13.706], [3.271, 14.476, 8.491], [2.273, 9.764, 7.621], [6.333, 1.855, 10.304], [5.329, 8.979, 4.843], [14.002, 1.61, 0.531], [2.799, 11.423, 13.541], [8.391, 4.387, 12.791], [7.619, 0.488, 7.357], [1.666, 8.106, 5.485], [10.378, 0.79, 10.183], [4.948, 5.986, 11.317], [7.901, 9.036, 5.805], [2.542, 2.835, 9.97], [11.364, 9.518, 5.071], [2.533, 4.185, 0.034], [12.017, 0.721, 4.312]]}}, "notes_on_the_results": {"why_null": "Values of hse06_gap_between_levels_at_gamma_ev that aren't known to be sound are left out. Values of youngs_modulus_gpa, bulk_modulus_gpa and shear_modulus_gpa that aren't known to be sound are left out."}, "run_times": ["melt and quench on a learned NEP in LAMMPS, and an anneal on PET-MAD-S 1.6, of which only 4 hot melts are used here, 6 runs (100 atoms): 922 to 1,618 s each on 4 vCPUs (AMD EPYC).", "r²SCAN+rVV10 dynamics in the DFT code, for one of a quench's four stages, 16 runs (100 atoms): 152 to 244 s each on one H100.", "r²SCAN+rVV10 relaxation, 4 runs (100 atoms): 157 to 315 s each on 8 vCPUs (AMD EPYC).", "r²SCAN optical spectrum and HSE06 levels in the DFT code, 4 runs (100 atoms): 246 to 552 s each on 16 vCPUs (Intel Xeon).", "r²SCAN+rVV10 elastic constants in the DFT code, with the ions' moves proposed by the learned potential PET-MAD-S 1.6, 4 runs (100 atoms): 192 to 372 s each on 16 vCPUs (AMD EPYC).", "r²SCAN response to a field in the DFT code, 3 runs (100 atoms): 23 to 39 s each on one H100.", "r²SCAN+rVV10 force constants in the DFT code, along moves proposed by the learned potential PET-MAD-S 1.6, 3 runs (100 atoms): 229 to 250 s each on 16 vCPUs (AMD EPYC, Intel Xeon)."]}